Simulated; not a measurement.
{"formula": "Sr2Pd5Cu2Sb", "space_group": "P4/mbm", "property": "plasma frequency and Fermi velocity", "method": {"name": "r²SCAN", "program": "The DFT code and BoltzTraP2 26.3.1", "known_error": "In our tests on 28 metals, its plasma frequencies missed the measured ones by 13% in the median and were mostly too high, most of all in the magnets Fe and FeSn, at 1.7 and 2.6 times the measured."}, "notes": ["BoltzTraP2 interpolated the bands from 165 irreducible k-points. The sums over the Fermi surface are at 300 K, without spin–orbit coupling. The plasma frequency is Drude's, unscreened. All electrons are taken to have one mean free path λ, which isn't calculated. Correlations that make electrons heavier are left out."], "structure": {"cell": {"a": 9.825, "c": 3.793}, "sites": [["Sr", "4g", 0.1749, 0.6749, 0], ["Pd", "2c", 0, 0.5, 0.5], ["Pd", "8j", 0.0641, 0.2102, 0.5], ["Cu", "4g", 0.3763, 0.8763, 0], ["Sb", "2a", 0, 0, 0]], "relaxed_in": "r²SCAN", "starting_structure": "a calculated one from the Alexandria database"}, "values": {"plasma_frequency_eV": 2.74, "rms_fermi_velocity_1e5_m_per_s": 5.36, "resistivity_times_mean_free_path_1e-16_ohm_m2": 36.7, "lowest_plasma_frequency_eV": 2.36, "highest_plasma_frequency_eV": 3.38, "resistivity_times_mean_free_path_along_best_axis_1e-16_ohm_m2": 26.7, "resistivity_times_mean_free_path_along_worst_axis_1e-16_ohm_m2": 45.2}, "ground_state": {"method": "r²SCAN", "program": "dft", "energy_above_hull_meV_per_atom": 47, "magnetic_order": "none"}, "notes_on_the_results": {"notes": ["The plasma frequency is 2.36 eV in the ab plane and 3.38 along c, with a root mean square of 2.74. On their own k-mesh, these sums have 0.18 states per eV and atom at the Fermi level.", "The resistivity times λ is 45.2 × 10⁻¹⁶ Ω m² in the ab plane and 26.7 along c, with a harmonic mean of 36.7."]}, "run_times": {"this_property": ["r²SCAN single point with band energies, 5 runs (20 atoms, 112 k-points): from 19 s (bands at 33 k-points) to 88 s (bands at 320 k-points) on 16 vCPUs (Intel Xeon), summing to 4.5 min.", "BoltzTraP2, band interpolation and Boltzmann transport, 3 runs (20 atoms, 6 bands): from 5 s (165 irreducible k-points) to 7 s (72 irreducible k-points) on 4 vCPUs (AMD EPYC), summing to 18 s.", "Together these used 73 vCPU-minutes."]}}